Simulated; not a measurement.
{"formula": "La2CoRuO6", "space_group": "P2_1/c", "property": "refractive index and optical absorption", "method": {"name": "r²SCAN+U by independent particles, moved to HSE06's gap, without excitons, local fields, phonons or spin–orbit coupling", "program": "dft", "known_error": "We have no test on magnets, and in our tests on 54 other crystals with direct gaps over 1.2 eV, it missed the refractive index measured below the gap by 3% on average."}, "notes": ["The onsets share the error of HSE06's gap. In our tests on 44 magnetic insulators of 3d metals, HSE06 missed the measured gap, mostly an edge of absorption, by 0.7 eV on average, and was usually too wide.", "Coordinates of k are in the reciprocal axes of the conventional cell.", "The remaining notes are on the crystal's structure and ground state.", "r²SCAN+U can choose the wrong magnetic order, or give one to a crystal that really has none."], "caution": "Some of these results are doubtful; see the notes after them.", "structure": {"cell": {"a": 5.558, "b": 5.769, "c": 9.57, "beta": 125.3}, "sites": [["La", "4e", 0.2661, 0.0538, 0.7495], ["Co", "2a", 0, 0, 0], ["Ru", "2d", 0.5, 0, 0.5], ["O", "4e", 0.1722, 0.02, 0.259], ["O", "4e", 0.25, 0.7028, 0.044], ["O", "4e", 0.3473, 0.2081, 0.0464]], "relaxed_in": "r²SCAN+U (U = 2.3 eV on Co)", "starting_structure": "a calculated one from the Materials Project"}, "values": {"refractive_index_at_long_wavelengths": 2.34, "electronic_permittivity": 5.5, "refractive_index_at_589_nm": 2.45, "refractive_index_at_589_nm_by_polarisation": {"at 6° from a": 2.39, "along b": 2.46, "nearly perpendicular to the ab plane": 2.51}, "birefringence_at_long_wavelengths": 0.044, "birefringence_at_589_nm": 0.125, "abbe_number": null, "onset_of_direct_absorption_at_1_per_μm_eV": 1.91, "onset_above_band_gap_eV": 0.05, "onset_of_direct_absorption_at_10_per_μm_eV": 3.39, "direct_absorption_at_589_nm_per_μm": 3.2, "efficiency_of_an_ideal_solar_cell_0.5_μm_thick_by_direct_absorption_percent": 21.8}, "ground_state": {"method": "r²SCAN+U", "program": "dft", "energy_above_hull_meV_per_atom": 0, "magnetic_order": "antiferromagnetic"}, "notes_on_the_results": {"notes": ["Every transition is moved up by 1.42 eV, which makes the least direct gap 1.87 eV, as in HSE06. That is also its band gap, to within 0.02 eV.", "The transition across r²SCAN+U's least direct gap, at the zone-boundary point k = (0.5, 0.5, 0), is forbidden or nearly so: its Kane energy 2|p|²/m is under 0.01 eV. No transition at that point up to 3.0 eV higher has a mean Kane energy of 1 eV.", "Some polarisation reaches 1 per μm at 1.89 eV, and at 2.62 eV all of them do, a spread of 0.73 eV. The first polarisation lies along b and the last at 13° from a, 90° apart. In between, the strongest absorption falls back to 0.96 per μm, at 2.51 eV.", "Up to 9 eV, the mean ε₂, smoothed by 0.1 eV, has peaks of 0.61 at 2.1 eV, 0.58 at 2.7 eV, 3.5 at 3.6 eV and 5.3 at 5.4 eV.", "Light of 589 nm lies above the direct gap, so the index there is the real part of a complex one, which we haven't tested and which can change fast with the wavelength. The mean index rises by 0.0284 from 656 to 486 nm, for an Abbe number of 51.1, which doesn't count, since the crystal absorbs at or near those wavelengths.", "Sunlight (AM1.5G) offers 17.9 mA/cm² above the band gap of 1.86 eV, of which a film 500 nm thick on a mirror, with no reflection at its front, absorbs 15.2. With only the radiative loss of a perfect absorber with that gap, a film's efficiency would be 21.8%. That is as uncertain as the absorption near the edge.", "The shift exceeds the gap that it corrects, so the strength of the absorption near the edge is uncertain. Where that absorption is strong, the index is uncertain too, even at long wavelengths. In a magnet one shift for all transitions is crude, and those within an ion's own shell, which colour many such crystals, are missing. r²SCAN+U misplaces the f levels of La, so the transitions from or to them are unreliable.", "HSE06 can hold up moments and open a false gap in a compound of a 4d or 5d metal that is really a metal, as many ruthenates and molybdates are.", "The remaining notes are on the crystal's structure and ground state.", "The crystal has moments on Ru, which has no U, and in our tests on such compounds the gap in r²SCAN+U was typically a third of HSE06's.", "The ground state leaves out spin–orbit coupling, which is strong on Ru, and can change or remove the moments, and with them the order and any gap."]}, "run_times": {"this_property": ["HSE06 single point with band energies (20 atoms, 36 k-points, bands at 6 k-points, spin-polarised): 1.9 min on 16 vCPUs (AMD EPYC).", "r²SCAN+U single point with independent-particle optics (20 atoms, 150 k-points, 75-point k-mesh for the optics, 215 bands, k·p interpolation between the k-points, spin-polarised): 2.4 min on 16 vCPUs (AMD EPYC).", "r²SCAN+U single point with independent-particle optics (20 atoms, 150 k-points, 1 k-point for the optics, 92 empty bands, spin-polarised): 2.7 min on 16 vCPUs (AMD EPYC).", "Together these used 1.9 vCPU-hours."]}}